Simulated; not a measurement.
{"formula": "BaSr4", "space_group": "R-3m", "property": "magnetic ground state among collinear orders", "method": {"name": "r²SCAN", "program": "dft", "known_error": "On metals with no moment on V to Ni or in an f shell in our tests, it told rightly whether a magnet has a net moment or is an antiferromagnet in 4 of 7, gave moments to 7 of 18 that have no magnetic order, and made weak magnets' moments several times too large. Its competing phases and elements may have used one too. Put on one zero, their energies agreed within 0.13 meV per atom in nine of ten, but about one magnetic run in fifty ended in another state."}, "notes": ["The moments are spins alone, and a site's is that within a sphere whose radius is about 0.4 of its atom's shortest bond."], "caution": "Some of these results are doubtful; see the notes after them.", "values": {"magnetic_order": "antiferromagnetic", "kind_of_order_is_decided_in_this_method": true, "net_moment_μB_per_formula_unit": 0.0}, "structure": {"cell": {"a": 4.376, "c": 53.49}, "sites": [["Ba", "3a", 0, 0, 0], ["Sr", "6c", 0, 0, 0.1993], ["Sr", "6c", 0, 0, 0.402]], "relaxed_in": "r²SCAN", "starting_structure": "a calculated one from the Materials Project"}, "ground_state": {"method": "r²SCAN", "program": "dft", "energy_above_hull_meV_per_atom": 0}, "notes_on_the_results": {"notes": ["By their coarse meshes of k-points, the list's energies can be several meV off.", "Spins are parallel out to 17.51 Å, and opposed in all of the Ba–Ba pairs at 18.01 Å and in all at 18.53 Å. The spins form alternating (001) layers, 17.8 Å apart. DFT often gives a metal weak moments that the real one lacks, so this one's may not be real.", "This is the lowest state found from five collinear starts. The list's distances and energies, per Ba, are from rougher runs with fewer k-points, on the structure relaxed from parallel spins. With the two compared states relaxed and with the full k-points, this state lies 36 meV per Ba below parallel spins."]}}